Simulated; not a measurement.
{"title": "Ga(CH₃)₃(g) + H* → Ga(CH₃)₂* + CH₄(g), at a surface N adatom on H-covered AlN(0001)-2×2 with N adatoms", "sort": "exchange with a surface group", "process": "epitaxy on AlN from the vapour, or its doping, pretreatment or contamination", "equation": "Ga(CH₃)₃(g) + H* → Ga(CH₃)₂* + CH₄(g)", "surface": "H-covered AlN(0001)-2×2 with N adatoms: the face that ends in Al, with one adatom over a hollow and one rest atom in each 2×2 unit. Each dangling bond bears H. The site is a surface N atom. In the equation, * marks a group on the surface.", "molecules": ["trimethylgallium"], "series": [{"series": "exchange with a surface group, as the crystal changes (reaction: Ga(CH₃)₃(g) + H* → Ga(CH₃)₂* + CH₄(g); face: (0001)-2×2 with N adatoms; cover of the other sites: H; at a surface N adatom)", "what_changes": "the crystal", "here": "AlN"}, {"series": "exchange with a surface group, as the face changes (reaction: Ga(CH₃)₃(g) + H* → Ga(CH₃)₂* + CH₄(g); crystal: AlN; cover of the other sites: H)", "what_changes": "the face", "here": "(0001)-2×2 with N adatoms, at a surface N adatom"}, {"series": "exchange with a surface group, as the reaction changes (crystal: AlN; face: (0001)-2×2 with N adatoms; cover of the other sites: H; at a surface N adatom)", "what_changes": "the reaction", "here": "Ga(CH₃)₃(g) + H* → Ga(CH₃)₂* + CH₄(g)"}], "method": {"slab": "The slab has 8 atomic layers, and was built at the bulk's r²SCAN+rVV10 lattice constants. Its lowest two layers are held, as is the underside's ending of H on three dangling bonds in four and BF₃ on the fourth. The top's reconstruction and cover were chosen, and weren't tested against others. For this record DFT relaxed all but the 45 held atoms of the slab's 126 (Al₄₈B₃N₅₁H₁₅F₉), in a periodic cell of 10.75 by 10.75 Å at 120° (1.00 nm²) that is 27.5 Å high.", "dft": "Plane-wave PAW DFT in our DFT code, with a cutoff of 570 eV (around which the plane waves fade out), a 2×2 mesh of k-points shifted from Γ by 0.5 and 0.5 of a step, Gaussian smearing of 0.02 eV and a dipole correction. Each gas is one molecule in a box, at the same cutoff. Structures were converged on r²SCAN+rVV10's own forces, to 0.03 eV/Å unless a doubt says otherwise, by our optimiser, in which a learned potential only chooses the next point. Each energy is then a single point with a search for lower electronic states, magnetic ones included. The values in HSE06-D3(BJ), rev-vdW-DF2, RPBE and ωB97M-V are such single points on r²SCAN+rVV10's structures, and not those methods' own minima or saddles. RPBE has no dispersion term, so can put a state that dispersion binds, as it does a large adsorbed molecule, far too high.", "search": "Paths were searched with the potential PET-MAD (PET-MAD-S 1.6, learned from r²SCAN without spin), with D3(BJ) added. From 1 choice of reacting atoms it relaxed 112 poses with the bonds half made, tried to climb from 16 of them to saddles, and drove the bonds from 10 other starts, and found 26 paths, repeats included. 3 of the lowest paths were then tried in DFT. The record gives one that runs downhill from the gas if there is one, and otherwise the lowest, preferring those without side reactions. Each saddle has a negative curvature in DFT, and was followed down on both sides. A lower path, or another reaction altogether, may exist. Any barrier between the gas and the path's start wasn't searched for in DFT.", "zero_point_terms": "They are harmonic, from the vibrations of 18 atoms at and around the reacting bonds, with all the others held. Each is for r²SCAN+rVV10's own states, and needn't suit a method whose value is between others.", "warnings": "The optimiser's points go through the program's interface for dynamics, which can warn of a trajectory's energy whenever the search jumps to an unrelated structure. A real change of electronic state at a given structure shows against its single point, and is then listed as a doubt."}, "known_errors": ["This sort of step hasn't been checked against measurements. Where 17 of our saddles' energies from the gas were set against experiments, mostly for small molecules on silicon and metals, r²SCAN+rVV10 was off by 0.38 eV on average (70% of their mean size), and too low in 16. On the same structures the error was 0.30 eV (55%) in rev-vdW-DF2, 0.28 eV (51%) in RPBE.", "In 94 random steps of this kind, a second search with two to four times the tries found a path more than 0.1 eV lower, or one with no barrier, in 6, where barriers averaged 1.0 eV. Six slower ones hadn't ended, and neither search can find a mechanism that wasn't among its routes.", "On our structures, mostly of non-metals, VASP's single points repeated 133 of r²SCAN+rVV10's barriers to 0.008 eV on average (1% of their mean size), and 159 reaction energies to 0.012 eV (1%). A finer k-mesh moved such values by under 0.01 eV on average (under 1%), and by 0.17 eV at most.", "Energies are electronic ones, extrapolated to no smearing, with no zero-point, thermal or entropy terms and no spin–orbit coupling. They hold for this slab and coverage, and the slab's size wasn't varied for this case."], "doubts": ["Some of these results are doubtful; see the notes after them."], "reacting_bonds": {"site_and_mechanism": "the molecule's C atom bonds to the surface group's H atom, and the rest of the molecule stays on the surface", "bonds_to_form": ["C128–H125"], "bonds_to_break": ["Ga127–C128", "N119–H125"], "pairs_that_the_search_drew_together": ["Ga127–N119"]}, "outcome": "One saddle was found on the path.", "values": [{"quantity": "barrier", "definition": "The energy of the saddle less that of the adsorbed complex. The path itself starts 0.57 eV above the latter, and no barrier between those two was calculated.", "eV": {"r²SCAN+rVV10": 1.53, "HSE06-D3(BJ)": 1.59, "rev-vdW-DF2": 1.48, "RPBE": 1.49, "ωB97M-V": 1.66}, "agreement": "The slab's 4 methods with dispersion span 0.18 eV, or 12% of r²SCAN+rVV10's value.", "zero_point_term_to_add_eV": {"r²SCAN+rVV10": -0.1}}, {"quantity": "saddle's energy from the gas", "definition": "The energy of the saddle less that of the reactants apart. It's negative where the saddle lies below the gas's level.", "eV": {"r²SCAN+rVV10": 0.48, "HSE06-D3(BJ)": 0.39, "rev-vdW-DF2": 0.59, "RPBE": 1.45, "ωB97M-V": 0.63}, "agreement": "The slab's 4 methods with dispersion agree on the sign, and span 0.24 eV, or 50% of r²SCAN+rVV10's value. RPBE, without dispersion, has the same sign as r²SCAN+rVV10.", "zero_point_term_to_add_eV": {"r²SCAN+rVV10": -0.07}}, {"quantity": "reverse barrier", "definition": "The energy of the saddle less that of the path's end.", "eV": {"r²SCAN+rVV10": 1.68, "HSE06-D3(BJ)": 1.72, "rev-vdW-DF2": 1.69, "RPBE": 1.85, "ωB97M-V": 1.88}, "agreement": "The slab's 4 methods with dispersion span 0.20 eV, or 12% of r²SCAN+rVV10's value.", "zero_point_term_to_add_eV": {"r²SCAN+rVV10": -0.12}}, {"quantity": "adsorption energy", "definition": "The energy of the adsorbed complex less that of the reactants apart. It's negative where the gas binds, before it reacts. Only places near the reacting sites were searched.", "eV": {"r²SCAN+rVV10": -1.05, "HSE06-D3(BJ)": -1.2, "rev-vdW-DF2": -0.89, "RPBE": -0.04, "ωB97M-V": -1.03}, "agreement": "The slab's 4 methods with dispersion agree on the sign, and span 0.31 eV, or 30% of r²SCAN+rVV10's value. RPBE, without dispersion, has the same sign as r²SCAN+rVV10.", "zero_point_term_to_add_eV": {"r²SCAN+rVV10": 0.03}}, {"quantity": "reaction energy", "definition": "The energy of the products apart less that of the reactants apart. It's negative where the step releases energy. The surface after was relaxed from this path's end, and may not be in its lowest form.", "eV": {"r²SCAN+rVV10": -0.93, "HSE06-D3(BJ)": -1.04, "rev-vdW-DF2": -0.89, "RPBE": -0.53, "ωB97M-V": -0.94}, "agreement": "The slab's 4 methods with dispersion agree on the sign, and span 0.15 eV, or 16% of r²SCAN+rVV10's value. RPBE, without dispersion, has the same sign as r²SCAN+rVV10.", "zero_point_term_to_add_eV": {"r²SCAN+rVV10": 0.0}}, {"quantity": "reaction energy before anything leaves", "definition": "The energy of the path's end less that of the reactants apart.", "eV": {"r²SCAN+rVV10": -1.2, "HSE06-D3(BJ)": -1.34, "rev-vdW-DF2": -1.1, "RPBE": -0.4, "ωB97M-V": -1.25}, "agreement": "The slab's 4 methods with dispersion agree on the sign, and span 0.24 eV, or 20% of r²SCAN+rVV10's value. RPBE, without dispersion, has the same sign as r²SCAN+rVV10.", "zero_point_term_to_add_eV": {"r²SCAN+rVV10": 0.05}}, {"quantity": "desorption energy of what leaves", "definition": "The energy of the products apart less that of the path's end. It includes the surface's relaxation afterwards, and no barrier to it was searched for.", "eV": {"r²SCAN+rVV10": 0.27, "HSE06-D3(BJ)": 0.29, "rev-vdW-DF2": 0.22, "RPBE": -0.12, "ωB97M-V": 0.3}, "agreement": "The slab's 4 methods with dispersion agree on the sign, and span 0.08 eV, or 30% of r²SCAN+rVV10's value. RPBE, without dispersion, has the opposite sign to r²SCAN+rVV10.", "zero_point_term_to_add_eV": {"r²SCAN+rVV10": -0.05}}], "rate_constants": {"about": "log₁₀ of rates in s⁻¹ over one saddle at one site, by harmonic transition-state theory. Each takes its method's energies, and r²SCAN+rVV10's quantum vibrations of the atoms that the zero-point terms cover, with those under 50 cm⁻¹ raised to that. The spread is that of the methods with dispersion. It isn't the whole error, since tunnelling, other paths, anharmonic motion and the other atoms' entropy are left out. None is given where a barrier is too low for the theory, or from a molecule that the method binds by under 3kT. They haven't been checked against measurements, and aren't rates of growth or etching.", "tables": [{"of": "From the gas over the saddle. It's for a free site and an ideal gas at 1 Torr, and holds while adsorbed molecules mostly desorb again. None is given where they would mostly fill the site.", "rates": [{"celsius": 1100, "log10_per_second": {"r²SCAN+rVV10": -1.1, "HSE06-D3(BJ)": -0.8, "rev-vdW-DF2": -1.6, "RPBE": -4.7, "ωB97M-V": -1.7}, "spread_in_decades": 0.9}, {"celsius": 1350, "log10_per_second": {"r²SCAN+rVV10": -0.8, "HSE06-D3(BJ)": -0.5, "rev-vdW-DF2": -1.1, "RPBE": -3.8, "ωB97M-V": -1.2}, "spread_in_decades": 0.7}, {"celsius": 1600, "log10_per_second": {"r²SCAN+rVV10": -0.5, "HSE06-D3(BJ)": -0.2, "rev-vdW-DF2": -0.8, "RPBE": -3.1, "ωB97M-V": -0.9}, "spread_in_decades": 0.7}]}, {"of": "From the adsorbed complex over the saddle. The molecule can desorb instead, so this doesn't rank gases by how readily they react.", "rates": [{"celsius": 1100, "log10_per_second": {"r²SCAN+rVV10": 7.3, "HSE06-D3(BJ)": 7.1, "rev-vdW-DF2": 7.5, "RPBE": null, "ωB97M-V": 6.8}, "spread_in_decades": 0.7}, {"celsius": 1350, "log10_per_second": {"r²SCAN+rVV10": 8.2, "HSE06-D3(BJ)": 8.0, "rev-vdW-DF2": 8.3, "RPBE": null, "ωB97M-V": 7.7}, "spread_in_decades": 0.6}, {"celsius": 1600, "log10_per_second": {"r²SCAN+rVV10": 8.8, "HSE06-D3(BJ)": 8.6, "rev-vdW-DF2": 8.9, "RPBE": null, "ωB97M-V": 8.4}, "spread_in_decades": 0.5}]}]}, "states": {"about": "All of these are r²SCAN+rVV10's, unless a key names another method. An atom's number is its place in the cell, and a bonded neighbour is any atom within about 1.3 times the sum of the covalent radii, which at a saddle can be a mere contact. Energies count from the surface before the step, with any arriving gas far away. An imaginary wavenumber is from DFT's curvature along a direction that the optimiser's model gave, so its size is a lower limit. Stiff vibrations are the harmonic ones above 1300 cm⁻¹, of the atoms around the reacting bonds alone. A slab's gap and edges are those of the whole thin slab at its k-points, surface states and underside included, so they aren't the material's own. Those points omit Γ, so they can overstate even the slab's gap, and serve only to compare states. Where a molecule has no bound empty level, its LUMO is a state of its box. The dipole is the whole cell's, and is positive where its positive end is on top.", "in_order": [{"state": "the surface before the step", "is": "a minimum", "lengths_Å": {"N119–H125": 1.01}, "stiff_vibrations_per_cm": [3555], "bonded_neighbours_Å": {"N119": "H125 1.01, Al10 1.99, Al7 2.00, Al6 2.00", "H125": "N119 1.01"}, "bader_charges_e": {"N119": -1.99, "H125": 0.37}, "gap_eV": {"r²SCAN+rVV10": 4.36, "HSE06-D3(BJ)": 5.11}, "band_edges_from_the_vacuum_eV": {"r²SCAN+rVV10": {"highest_filled": -6.33, "lowest_empty": -1.97}, "HSE06-D3(BJ)": {"highest_filled": -6.86, "lowest_empty": -1.75}}, "dipole_e_Å": 1.11}, {"state": "the arriving gas", "is": "a molecule of GaC₃H₉", "lengths_Å": {"Ga127–C128": 1.96}, "bonded_neighbours_Å": {"Ga127": "C136 1.96, C128 1.96, C132 1.96", "C128": "H131 1.09, H130 1.09, H129 1.09, Ga127 1.96"}, "bader_charges_e": {"Ga127": 1.31, "C128": -0.41}, "homo_lumo_gap_eV": {"r²SCAN+rVV10": 5.44, "HSE06-D3(BJ)": 6.18}}, {"state": "the adsorbed complex", "is": "a minimum off the path, the lowest that was found with the gas whole, which may lie at another site", "energy_eV": -1.05, "lengths_Å": {"Ga127–C128": 1.99, "Ga127–H124": 1.76, "Ga127–Al12": 3.4}, "bonded_neighbours_Å": {"Al12": "H124 1.64, N14 1.84, N23 1.84, N22 1.84", "H124": "Al12 1.64, Ga127 1.76", "Ga127": "H124 1.76, C132 1.99, C128 1.99, C136 1.99", "C128": "H130 1.09, H129 1.09, H131 1.09, Ga127 1.99"}, "bader_charges_e": {"Al12": 2.47, "H124": -0.73, "Ga127": 1.31, "C128": -0.4, "sum over the atoms from the gas": -0.15}, "gap_eV": {"r²SCAN+rVV10": 3.95, "HSE06-D3(BJ)": 4.73}, "dipole_e_Å": 0.82, "other_bonds_since_the_reactants": "H124–Ga127 formed"}, {"state": "the path's start", "is": "a minimum", "energy_eV": -0.48, "lengths_Å": {"C128–H125": 2.31, "Ga127–C128": 1.98, "N119–H125": 1.02, "Ga127–N119": 2.43}}, {"state": "the saddle", "is": "a saddle", "energy_eV": 0.48, "lengths_Å": {"C128–H125": 1.43, "Ga127–C128": 2.21, "N119–H125": 1.35, "Ga127–N119": 2.08}, "angles_deg": {"Ga127–C128–H125": 53, "N119–H125–C128": 169}, "imaginary_wavenumber_per_cm": 1396, "bonded_neighbours_Å": {"N119": "H125 1.35, Al10 1.99, Al7 1.99, Al6 2.04, Ga127 2.08", "H125": "N119 1.35, Ga127 1.77", "Ga127": "H125 1.77, C136 1.96, C132 1.96, C128 2.21, N119 2.08", "C128": "H130 1.09, H131 1.09, H129 1.10, Ga127 2.21"}, "bader_charges_e": {"N119": -2.12, "H125": 0.35, "Ga127": 1.41, "C128": -0.43}, "gap_eV": {"r²SCAN+rVV10": 3.55, "HSE06-D3(BJ)": 4.3}, "dipole_e_Å": 1.06}, {"state": "the path's end", "is": "a minimum", "energy_eV": -1.2, "lengths_Å": {"C128–H125": 1.09, "Ga127–C128": 3.38, "N119–H125": 3.31, "Ga127–N119": 1.86}, "bonded_neighbours_Å": {"N119": "Ga127 1.86, Al10 1.98, Al7 1.98, Al6 2.00", "H125": "C128 1.09", "Ga127": "N119 1.86, C136 1.96, C132 1.96", "C128": "H129 1.09, H131 1.09, H130 1.09, H125 1.09"}, "bader_charges_e": {"N119": -2.17, "H125": 0.0, "Ga127": 1.41, "C128": -0.03}, "gap_eV": {"r²SCAN+rVV10": 4.01, "HSE06-D3(BJ)": 4.79}, "dipole_e_Å": 1.14}, {"state": "the surface after the step", "is": "a minimum", "lengths_Å": {"Ga127–N119": 1.86}, "bonded_neighbours_Å": {"N119": "Ga127 1.86, Al7 1.98, Al10 1.98, Al6 2.00", "Ga127": "N119 1.86, C136 1.96, C132 1.96"}, "bader_charges_e": {"N119": -2.18, "Ga127": 1.4}, "gap_eV": {"r²SCAN+rVV10": 3.97, "HSE06-D3(BJ)": 4.75}, "band_edges_from_the_vacuum_eV": {"r²SCAN+rVV10": {"highest_filled": -5.98, "lowest_empty": -2.01}, "HSE06-D3(BJ)": {"highest_filled": -6.53, "lowest_empty": -1.78}}, "dipole_e_Å": 1.1}, {"state": "the leaving gas", "is": "a molecule of CH₄", "lengths_Å": {"C128–H125": 1.09}, "bonded_neighbours_Å": {"H125": "C128 1.09", "C128": "H130 1.09, H129 1.09, H131 1.09, H125 1.09"}, "bader_charges_e": {"H125": 0.0, "C128": 0.02}, "homo_lumo_gap_eV": {"r²SCAN+rVV10": 9.74, "HSE06-D3(BJ)": 10.18}}]}, "structures": {"about": "Positions in Å of the reacting groups and the atoms that hold them, with the vacuum along +z. The slab is periodic in its plane, so two bonded atoms may be printed a cell apart. The minima and saddles are r²SCAN+rVV10's.", "the path's start": "Al6 3.50 3.26 16.06; Al7 1.07 4.64 16.17; Al10 3.51 6.06 16.17; N119 2.69 4.67 17.36; H125 2.96 4.21 18.23; Ga127 2.03 5.74 19.44; C128 2.85 4.30 20.53; H129 2.70 4.53 21.59; H130 2.38 3.33 20.35; H131 3.92 4.21 20.37; C132 0.06 5.61 19.26; H133 -0.39 5.84 20.23; H134 -0.36 6.32 18.54; H135 -0.24 4.59 19.01; C136 3.13 7.38 19.29; H137 4.17 7.11 19.06; H138 2.76 8.10 18.56; H139 3.15 7.88 20.26", "the saddle": "Al6 3.49 3.28 16.12; Al7 1.09 4.65 16.14; Al10 3.49 6.04 16.14; N119 2.67 4.69 17.35; H125 3.01 4.10 18.51; Ga127 2.19 5.51 19.20; C128 3.24 3.68 19.86; H129 3.05 4.01 20.89; H130 2.77 2.70 19.77; H131 4.33 3.59 19.77; C132 0.29 5.20 19.56; H133 0.07 5.27 20.63; H134 -0.33 5.95 19.05; H135 0.00 4.20 19.23; C136 3.40 7.00 19.58; H137 4.42 6.74 19.28; H138 3.08 7.90 19.05; H139 3.42 7.24 20.65", "the path's end": "Al6 3.48 3.28 16.15; Al7 1.09 4.66 16.14; Al10 3.49 6.04 16.14; N119 2.67 4.69 17.33; H125 4.77 2.76 19.02; Ga127 2.54 4.83 19.18; C128 4.21 1.90 19.40; H129 4.11 2.00 20.48; H130 3.22 1.84 18.95; H131 4.77 0.99 19.18; C132 0.86 4.19 19.95; H133 0.91 4.01 21.02; H134 0.09 4.95 19.78; H135 0.54 3.27 19.45; C136 4.00 5.74 20.10; H137 4.96 5.48 19.64; H138 3.87 6.82 20.00; H139 4.04 5.51 21.17"}, "notes_on_the_results": {"doubts": ["The path's start lies 0.57 eV above the adsorbed complex. No path up to it was converged, so a higher saddle may lie there. Or a much easier way may start from that complex."]}, "run_times": ["relaxations with the learned potential PET-MAD and D3(BJ) (126 atoms): 55 s on 8 vCPUs (AMD EPYC).", "search for the step's paths with the learned potential PET-MAD and D3(BJ) (139 atoms): 2,040 s on 16 vCPUs (AMD EPYC).", "r²SCAN+rVV10 relaxation in our DFT code, with the learned potential PET-MAD choosing the steps, 5 runs (126 to 139 atoms): 48 to 139 s each on 16 vCPUs (AMD EPYC, AMD EPYC 9755).", "r²SCAN+rVV10 single point in our DFT code, with a search for lower electronic states, 8 runs (126 to 139 atoms): 98 to 311 s each on 16 vCPUs (AMD EPYC, AMD EPYC 9755, Intel Xeon).", "r²SCAN+rVV10 relaxation of a molecule in our DFT code, with the learned potential PET-MAD choosing the steps, 2 runs (5 to 13 atoms): 16 to 36 s each on 8 vCPUs (AMD EPYC, AMD EPYC 9755).", "r²SCAN+rVV10 single point of a molecule in our DFT code, with a search for lower electronic states, 2 runs (5 to 13 atoms): 26 to 30 s each on 8 vCPUs (AMD EPYC, AMD EPYC 9755).", "r²SCAN+rVV10 search for saddles and their ends in our DFT code, with the learned potential PET-MAD choosing the steps (139 atoms): 2,243 s on 16 vCPUs (AMD EPYC).", "rev-vdW-DF2 single point of a molecule in our DFT code, with a search for lower electronic states, 2 runs (5 to 13 atoms): 17 to 36 s each on 8 vCPUs (AMD EPYC, AMD EPYC 9755).", "RPBE single point of a molecule in our DFT code, with a search for lower electronic states, 2 runs (5 to 13 atoms): 8 to 21 s each on 8 vCPUs (AMD EPYC, AMD EPYC 9755).", "HSE06-D3(BJ) single point of a molecule in our DFT code, with a search for lower electronic states, 2 runs (5 to 13 atoms): 17 to 51 s each on 8 vCPUs (AMD EPYC, AMD EPYC 9755).", "ωB97M-V single point of a molecule in our DFT code, with a search for lower electronic states, 2 runs (5 to 13 atoms): 72 to 107 s each on 8 vCPUs (AMD EPYC, AMD EPYC 9755).", "rev-vdW-DF2 single point in our DFT code, with a search for lower electronic states (126 atoms): 93 s on 16 vCPUs (AMD EPYC).", "RPBE single point in our DFT code, with a search for lower electronic states (126 atoms): 48 s on 16 vCPUs (AMD EPYC).", "HSE06-D3(BJ) single point in our DFT code, with a search for lower electronic states (126 atoms): 700 s on 16 vCPUs (Intel Xeon).", "ωB97M-V single point in our DFT code, with a search for lower electronic states (126 atoms): 2,924 s on 16 vCPUs (Intel Xeon).", "rev-vdW-DF2 single points on 4 structures in our DFT code, with a search for lower electronic states (139 atoms): 356 s on 16 vCPUs (AMD EPYC).", "RPBE single points on 4 structures in our DFT code, with a search for lower electronic states (139 atoms): 278 s on 16 vCPUs (AMD EPYC).", "HSE06-D3(BJ) single points on 4 structures in our DFT code, with a search for lower electronic states (139 atoms): 2,519 s on 16 vCPUs (AMD EPYC).", "ωB97M-V single points on 4 structures in our DFT code, with a search for lower electronic states (139 atoms): 6,775 s on 16 vCPUs (AMD EPYC).", "r²SCAN+rVV10 force constants by finite differences in our DFT code, 5 runs (126 to 139 atoms): 756 to 4,835 s each on 16 vCPUs (AMD EPYC, AMD EPYC 9755, Intel Xeon).", "r²SCAN+rVV10 force constants by finite differences in our DFT code, 2 runs (5 to 13 atoms): 119 to 447 s each on 8 vCPUs (AMD EPYC, AMD EPYC 9755)."]}